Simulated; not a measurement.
{"formula": "C7H5Cl6OSb", "space_group": "P2_1/m", "property": "electric field gradients and quadrupole couplings", "method": {"name": "r²SCAN+rVV10", "program": "dft", "known_error": "In our tests on 74 crystals, 83 quadrupole couplings of various elements lay typically 10% from the measured ones, and within 25% four times in five, though small ones can be far off."}, "notes": ["The gradients are for atoms at rest. Vzz is the tensor's principal value of largest size. A coupling is the size of eQVzz/h, for the isotope's tabulated quadrupole moment Q (Stone, IAEA, INDC(NDS)-0833, 2021). A site's number counts its element's sites in the structure's order.", "Spin–orbit coupling is left out, which can move the gradients at and beside Sb. In our tests it moved some heavy elements' by next to nothing, and Bi's in Bi₂Se₃ by over half.", "Our tests had no ²H. Where water or a CH₃, NH₃ or NH₄ group turns, a measured coupling is an average, and can be far smaller.", "The remaining notes are on the crystal's structure and ground state.", "In a crystal of molecules, the gap in r²SCAN+rVV10 was typically 35 to 45% narrower than by G₀W₀ in our tests."], "caution": "Some of these results are doubtful; see the notes after them.", "values": {"sites": {"Sb": {"Vzz_1e21_V_per_m2": 12.4, "asymmetry": 0.01, "isotope": "121Sb", "quadrupole_coupling_size_MHz": 163, "highest_NQR_line_MHz": 49.0}, "H1": {"Vzz_1e21_V_per_m2": 2.86, "asymmetry": 0.05, "isotope": "2H", "quadrupole_coupling_size_MHz": 0.197, "highest_NQR_line_MHz": 0.15}, "H2": {"Vzz_1e21_V_per_m2": 2.83, "asymmetry": 0.06, "isotope": "2H", "quadrupole_coupling_size_MHz": 0.195, "highest_NQR_line_MHz": 0.149}, "H3": {"Vzz_1e21_V_per_m2": 2.84, "asymmetry": 0.04, "isotope": "2H", "quadrupole_coupling_size_MHz": 0.197, "highest_NQR_line_MHz": 0.149}, "H4": {"Vzz_1e21_V_per_m2": 2.82, "asymmetry": 0.06, "isotope": "2H", "quadrupole_coupling_size_MHz": 0.195, "highest_NQR_line_MHz": 0.149}, "H5": {"Vzz_1e21_V_per_m2": 2.82, "asymmetry": 0.06, "isotope": "2H", "quadrupole_coupling_size_MHz": 0.195, "highest_NQR_line_MHz": 0.149}, "C1": {"Vzz_1e21_V_per_m2": 3.64, "asymmetry": 0.25}, "C2": {"Vzz_1e21_V_per_m2": 3.28, "asymmetry": 0.02}, "C3": {"Vzz_1e21_V_per_m2": -3.68, "asymmetry": 0.82}, "C4": {"Vzz_1e21_V_per_m2": -1.91, "asymmetry": 0.61}, "C5": {"Vzz_1e21_V_per_m2": 4.21, "asymmetry": 0.04}, "C6": {"Vzz_1e21_V_per_m2": 3.66, "asymmetry": 0.23}, "C7": {"Vzz_1e21_V_per_m2": 3.18, "asymmetry": 0.07}, "O": {"Vzz_1e21_V_per_m2": -12.2, "asymmetry": 0.7, "isotope": "17O", "quadrupole_coupling_size_MHz": 7.53, "highest_NQR_line_MHz": 2.09}, "Cl1": {"Vzz_1e21_V_per_m2": 33.2, "asymmetry": 0.39, "Vzz_axis": "towards a neighbouring C", "isotope": "35Cl", "quadrupole_coupling_size_MHz": 65.6, "highest_NQR_line_MHz": 33.6}, "Cl2": {"Vzz_1e21_V_per_m2": 26.9, "asymmetry": 0.07, "Vzz_axis": "towards a neighbouring Sb", "isotope": "35Cl", "quadrupole_coupling_size_MHz": 53.1, "highest_NQR_line_MHz": 26.6}, "Cl3": {"Vzz_1e21_V_per_m2": 26.5, "asymmetry": 0.07, "Vzz_axis": "towards a neighbouring Sb", "isotope": "35Cl", "quadrupole_coupling_size_MHz": 52.3, "highest_NQR_line_MHz": 26.2}, "Cl4": {"Vzz_1e21_V_per_m2": 26.3, "asymmetry": 0.07, "Vzz_axis": "towards a neighbouring Sb", "isotope": "35Cl", "quadrupole_coupling_size_MHz": 51.9, "highest_NQR_line_MHz": 26.0}}}, "structure": {"cell": {"a": 8.838, "b": 7.152, "c": 10.45, "beta": 102.6}, "sites": [["Sb", "2e", 0.1433, 0.25, 0.3201], ["H", "2e", 0.2085, 0.25, 0.9409], ["H", "2e", 0.24, 0.25, 0.7108], ["H", "2e", 0.5037, 0.25, 0.6662], ["H", "2e", 0.7043, 0.25, 0.0783], ["H", "2e", 0.7351, 0.25, 0.8488], ["C", "2e", 0.3226, 0.25, 0.9191], ["C", "2e", 0.3409, 0.25, 0.7913], ["C", "2e", 0.4248, 0.25, 0.1549], ["C", "2e", 0.4536, 0.25, 0.0234], ["C", "2e", 0.4897, 0.25, 0.7666], ["C", "2e", 0.6031, 0.25, -0.0018], ["C", "2e", 0.6202, 0.25, 0.8694], ["O", "2e", 0.2909, 0.25, 0.1722], ["Cl", "2e", 0.5818, 0.25, 0.2855], ["Cl", "2e", 0.9758, 0.25, 0.4638], ["Cl", "4f", 0.0085, 0.0191, 0.1783], ["Cl", "4f", 0.3094, 0.0181, 0.4329]], "relaxed_in": "r²SCAN+rVV10", "starting_structure": "a measured one from the Crystallography Open Database"}, "ground_state": {"method": "r²SCAN+rVV10", "program": "dft", "energy_above_hull_meV_per_atom": 183, "magnetic_order": "none"}, "notes_on_the_results": {"notes": ["By Löwdin's projections, Cl1's p orbital along the axis of Vzz holds 1.27 electrons, and the two across it 1.89 each on average; Cl2's p orbital along the axis of Vzz holds 1.48 electrons, and the two across it 1.94 each on average; Cl3's p orbital along the axis of Vzz holds 1.50 electrons, and the two across it 1.95 each on average. These counts move charge from anions to cations, so they compare only between sites with like neighbours, and to about 0.03 electron. In our tests such counts followed large changes of a gradient, but not always those of about 10%.", "Where the asymmetry is near 1, Vzz's sign and axis say little."]}, "run_times": {"this_property": ["r²SCAN+rVV10 single point with electric field gradients (40 atoms, 60 k-points): 14 s on 16 vCPUs (Intel Xeon).", "r²SCAN+rVV10 single point (40 atoms, 60 k-points): 25 s on 16 vCPUs (Intel Xeon).", "Together these used 10 vCPU-minutes."]}}